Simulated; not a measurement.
{"material": "amorphous ZrO₂", "defect": "S in place of Zr", "method": "These results are calculated by density functional theory, in the hybrid HSE06 unless a key names another functional. The film is modelled by 6 periodic cells, with no surface, which were chosen from 12 for a low energy and a wide gap. First the learned potential PET-MAD-S 1.6 quenched them from the melt at about 70 K/ps, with springs to keep hot anions from pairing. r²SCAN then aged each by keeping whichever of over 100 local disturbances lowered it, and r²SCAN+rVV10 relaxed it to zero stress. Plain r²SCAN then relaxed its atoms once more. Each site is a random Zr atom of a cell. The film only relaxes about the defect, and isn't melted or annealed with it, so an impurity that was there during growth may be bonded otherwise. Our plane-wave PAW DFT code relaxed each charge at fixed volume and spin, first in r²SCAN (500 eV) from distorted starts and from the neighbouring charges' structures, and then in HSE06 (450 eV) from the best of those, at Γ. Spin–orbit coupling and zero-point motion are left out. Charged cells have Kumagai and Oba's correction, and vertical levels that of Gake et al., both in our own code, with the film's dielectric constants from perturbation theory in r²SCAN, at Γ in one to three of its cells.", "known_error": "In our tests, mostly on vacancies, H and main-group guests in oxides and nitrides, a site's thermodynamic level in HSE06 moved by 0.05 eV in VASP at the same structures (root mean square), by 0.2 in a cell four times as large, and by 0.2 with 60% more starts, which moved a mean of six sites by 0.1. Most hardly moved, and a few by 1 eV or more. Those starts moved HSE06's vertical levels by 0.4 eV, and formation energies in both HSE06 and r²SCAN by 0.2, apart from two sites in Si₃N₄. Where we compared them, HSE06's gaps of such cells lay from about 1.5 eV under measured ones (SiO₂ and AlN) to about 1 over (Nb₂O₅), so whether a level near an edge is in a real film's gap isn't settled.", "check_against_measurements": "In HSE06, eleven vertical levels in amorphous oxides were 0.9 eV from measured absorption, photoemission and detrapping energies (root mean square), which misses our bar of 0.6, though an absorption also has the attraction that these leave out. The error in a change was 1.2 eV, against 2.1 for predicting none. HSE06's thermodynamic levels in two silicate glasses failed against redox potentials in melts: under 80% of pairs were in order, and changes were worse than predicting none. A melt compensates each charge and these cells don't, and the errors follow the defect's charge, by about 1 eV for each unit.", "definitions": "A level is the Fermi level at which two relaxed charges are equal in energy, whatever barrier lies between them. A vertical level keeps the atoms of its first charge, and has no attraction between electron and hole. Each method's edges are its own highest filled and lowest empty levels of the same cell with nothing added. They can be tail states, and they and the film's own traps can lie on the miscoordinated atoms that a fast quench leaves. U is the level at which a charge gains an electron less that at which it loses one. It is given only at sites where every carrier is on or beside the defect, and the spin on the S changes in both steps with no bond between anions made or broken, so its mean needn't be the difference of the mean levels. A carrier counts as spread if under about half of it lies in a sphere of 15 atoms' volume. So small a cell can't hold a shallow, hydrogen-like state. A state with no unpaired electron is spin-restricted. Each method has its own state of each charge, which is the lowest that it found, except that one with a spread carrier has to be 0.7 eV lower to count, and one with a carrier trapped elsewhere 0.5 eV. Charges that weren't tried can be lower, as the film itself can trap further carriers. A bond is any contact within 0.45 Å of the covalent radii's sum that no third atom bridges at over 80°. Formation energies have the Fermi level at the method's own valence edge, and exchange atoms with orthorhombic S₈ and ω-Zr. They leave out what the glass itself gained, where undoing the defect shows a gain. If the S held all the change, its formal valence would be the charge plus 4. An atom's spin or share is that in its Voronoi cell.", "charges_tried": ["+2", "+1", "0", "−1"], "site": "5 of 6", "place_angstrom": [9.68, 0.8, 2.75], "bonds_of_the_Zr_that_was_there_in_r2scan": "O at 2.05, O at 2.16, O at 2.17, O at 2.18, O at 2.21, O at 2.26, O at 2.26, O at 2.43 Å", "the_host_cells_atoms_by_number_of_bonds_in_r2scan": {"O": {"2": 2, "3": 42, "4": 27, "5": 1}, "Zr": {"5": 1, "6": 13, "7": 16, "8": 6}}, "structure_before_relaxing_made_from_the_r2scan_host": {"lattice_angstrom": [[11.204, 0.225, 0.148], [0.222, 10.818, -0.21], [0.147, -0.21, 11.094]], "positions_angstrom": {"O1": [10.89, 10.2, 6.5], "O2": [0.36, 4.47, 8.98], "O3": [2.7, 1.7, 4.26], "O4": [1.97, 10.28, 7.81], "O5": [10.08, 2.82, 10.54], "O6": [5.48, 2.83, 4.78], "O7": [5.04, 0.45, 3.21], "O8": [6.17, 8.89, 4.09], "O9": [1.92, 9.09, 10.5], "O10": [4.14, 3.15, 9.76], "O11": [0.84, 1.11, 2.37], "O12": [7.77, 1.85, 2.73], "O13": [2.63, 1.55, 0.39], "O14": [1.19, 3.8, 0.32], "O15": [4.67, 7.08, 9.78], "O16": [3.24, 2.9, 6.46], "O17": [1.28, 7.68, 4.29], "O18": [2.52, 5.21, 7.84], "O19": [7.47, 0.06, 6.06], "O20": [2.7, 5.44, 1.47], "O21": [10.28, 1.81, 4.56], "O22": [6.87, 7.38, 0.7], "O23": [0.3, 4.13, 6.04], "O24": [10.19, 2.56, 7.76], "O25": [10.8, 9.93, 1.43], "O26": [4.38, 7.54, 1.71], "O27": [7.12, 6.85, 3.22], "O28": [11.03, 7.25, 10.78], "O29": [4.79, 0.23, 5.97], "O30": [9.69, 4.94, 4.52], "O31": [9.7, 10.87, 9.05], "O32": [9.7, 5.46, 0.85], "O33": [10.07, 2.91, 2.05], "O34": [9.14, 7.84, 1.9], "O35": [2.51, 10.11, 5.38], "O36": [2.15, 5.13, 4.26], "O37": [9.0, 8.88, 10.55], "O38": [9.23, 0.97, 0.76], "O39": [6.36, 2.26, 7.9], "O40": [8.51, 8.19, 6.68], "O41": [6.8, 10.05, 9.03], "O42": [8.43, 10.26, 3.4], "O43": [9.81, 7.74, 4.38], "O44": [4.18, 0.34, 8.48], "O45": [7.2, 5.64, 5.64], "O46": [0.42, 6.78, 6.59], "O47": [3.89, 7.79, 4.62], "O48": [4.35, 9.53, 10.66], "O49": [1.83, 1.82, 8.64], "O50": [10.95, 10.18, 3.94], "O51": [1.6, 7.66, 1.62], "O52": [2.91, 10.03, 2.82], "O53": [8.48, 4.42, 7.31], "O54": [7.82, 2.66, 5.45], "O55": [4.72, 5.53, 3.45], "O56": [4.66, 5.13, 5.95], "O57": [5.74, 7.42, 6.9], "O58": [7.32, 7.23, 9.29], "O59": [0.99, 1.46, 6.32], "O60": [2.79, 7.69, 7.61], "O61": [0.53, 0.34, 10.2], "O62": [7.14, 1.96, 10.75], "O63": [0.31, 8.46, 8.47], "O64": [6.81, 9.99, 0.74], "O65": [9.6, 6.25, 8.82], "O66": [7.54, 4.67, 2.09], "O67": [2.15, 6.25, 10.26], "O68": [5.98, 4.94, 8.21], "O69": [3.77, 3.03, 2.38], "O70": [11.19, 6.23, 2.79], "O71": [7.97, 4.44, 10.28], "O72": [5.27, 4.54, 0.44], "Zr73": [6.42, 3.89, 6.37], "Zr74": [3.07, 7.94, 0.08], "Zr75": [6.74, 1.24, 4.27], "Zr76": [5.82, 5.89, 1.76], "Zr77": [6.13, 8.51, 10.31], "Zr78": [9.62, 4.12, 9.04], "Zr79": [8.42, 3.24, 0.89], "Zr80": [3.2, 1.03, 2.34], "Zr81": [0.26, 2.06, 0.53], "Zr82": [7.96, 0.06, 10.62], "Zr83": [11.11, 0.8, 8.26], "Zr84": [11.08, 8.49, 2.81], "Zr85": [0.84, 6.49, 8.65], "Zr86": [8.92, 6.85, 10.73], "Zr87": [10.99, 9.47, 10.43], "Zr88": [6.07, 3.49, 9.68], "Zr89": [4.27, 6.28, 7.85], "Zr90": [3.67, 3.69, 4.51], "Zr91": [6.09, 0.3, 7.6], "Zr92": [0.67, 5.75, 0.69], "Zr93": [7.34, 8.83, 2.36], "Zr94": [0.93, 0.61, 4.47], "Zr95": [1.55, 3.49, 7.53], "Zr96": [9.26, 9.5, 5.44], "Zr97": [7.84, 6.55, 7.5], "Zr98": [3.29, 3.73, 0.51], "Zr99": [2.96, 0.88, 6.88], "Zr100": [2.69, -0.08, 9.9], "Zr101": [9.7, 3.31, 5.79], "Zr102": [1.42, 8.63, 6.53], "Zr103": [9.01, 5.92, 2.86], "Zr104": [5.75, 6.85, 4.9], "Zr105": [2.85, 6.77, 3.14], "Zr106": [4.32, 9.78, 4.24], "Zr107": [0.25, 5.83, 4.84], "S108": [9.68, 0.8, 2.75]}}, "gap_in_hse06_ev": 5.26, "gap_in_r2scan_ev": 4.09, "levels": [{"charges": "+2/+1", "above_valence_edge_in_hse06_ev": 3.49, "below_conduction_edge_in_hse06_ev": 1.77, "above_valence_edge_in_r2scan_ev": 2.66}, {"charges": "+1/0", "above_valence_edge_in_hse06_ev": 1.15, "below_conduction_edge_in_hse06_ev": 4.11, "above_valence_edge_in_r2scan_ev": 0.48}, {"charges": "0/−1", "above_valence_edge_in_hse06_ev": 4.11, "below_conduction_edge_in_hse06_ev": 1.15, "above_valence_edge_in_r2scan_ev": 3.19}, {"charges": "+2/0", "above_valence_edge_in_hse06_ev": 2.32, "below_conduction_edge_in_hse06_ev": 2.94, "above_valence_edge_in_r2scan_ev": 1.57}], "vertical_levels": [{"from_charge": "+1", "to_charge": "+2", "above_valence_edge_in_hse06_ev": -0.13, "below_conduction_edge_in_hse06_ev": 5.39, "notes_on_hse06": ["Here it lies within the valence band."]}, {"from_charge": "+1", "to_charge": "0", "above_valence_edge_in_hse06_ev": 3.28, "below_conduction_edge_in_hse06_ev": 1.98}, {"from_charge": "−1", "to_charge": "0", "above_valence_edge_in_hse06_ev": 0.95, "below_conduction_edge_in_hse06_ev": 4.31}], "u_by_charge_in_hse06_ev": {"+1": -2.34, "0": 2.96}, "states_in_hse06": [{"charge": "+2", "unpaired_electrons": 0, "lowest_of_the_charges_tried_at_fermi_levels": "below 2.32 eV", "formation_energy_in_r2scan_ev": 5.48, "correction_included_in_hse06_ev": -0.02, "bonds_of_the_added_S": "O at 1.45, O at 1.46, O at 1.48, O at 1.50 Å", "unpaired_electrons_tried_in_either_method": [0], "starts": {"HSE06": 1, "r²SCAN": 8}, "largest_force_ev_per_angstrom": 0.027, "relaxed_positions_of_atoms_that_moved_over_0.15_angstrom": {"O1": [10.69, 10.19, 6.73], "O2": [0.39, 4.4, 9.13], "O5": [10.02, 2.89, 10.7], "O8": [6.06, 8.91, 4.22], "O10": [4.11, 3.4, 9.65], "O11": [1.01, 1.42, 2.27], "O12": [7.67, 1.97, 2.81], "O13": [2.83, 1.56, 0.3], "O14": [1.3, 3.85, 0.58], "O17": [1.29, 7.52, 4.24], "O18": [2.48, 5.42, 7.9], "O19": [7.42, -0.03, 6.3], "O20": [3.45, 5.6, 1.23], "O21": [9.82, 1.44, 3.82], "O23": [0.18, 4.23, 6.31], "O24": [10.04, 2.41, 7.84], "O25": [11.19, 9.73, 1.43], "O26": [4.44, 7.75, 1.79], "O27": [6.99, 6.92, 3.21], "O30": [9.8, 4.73, 4.49], "O31": [9.83, 10.92, 9.48], "O32": [9.5, 5.52, 0.85], "O33": [9.7, 3.07, 2.13], "O34": [9.08, 7.9, 2.05], "O37": [9.05, 8.93, 10.7], "O38": [9.28, 0.88, 1.45], "O41": [6.84, 10.16, 9.2], "O42": [8.21, 10.21, 3.65], "O43": [9.8, 7.54, 4.46], "O49": [1.61, 1.83, 8.28], "O50": [11.03, 9.91, 4.22], "O51": [1.6, 7.34, 1.64], "O52": [2.79, 10.16, 2.79], "O54": [7.94, 2.47, 5.47], "O59": [0.3, 1.58, 5.61], "O60": [3.03, 7.87, 7.36], "O61": [0.68, 0.39, 10.31], "O66": [7.44, 4.76, 2.22], "O67": [2.0, 6.19, 10.32], "O68": [6.1, 4.96, 8.11], "O71": [7.96, 4.55, 10.04], "O72": [5.62, 4.3, 0.42], "Zr73": [6.56, 3.89, 6.27], "Zr74": [3.07, 7.78, 0.12], "Zr75": [6.64, 0.95, 4.62], "Zr76": [5.64, 5.92, 1.71], "Zr79": [8.11, 3.75, 0.65], "Zr80": [3.33, 1.11, 2.33], "Zr82": [7.93, 0.05, 10.79], "Zr83": [11.01, 0.72, 8.34], "Zr85": [0.65, 6.49, 8.67], "Zr87": [11.1, 9.42, 10.59], "Zr88": [6.06, 3.51, 9.51], "Zr92": [0.49, 5.74, 0.65], "Zr94": [0.86, 0.45, 4.08], "Zr95": [1.64, 3.69, 7.55], "Zr98": [3.44, 3.77, 0.47], "Zr101": [9.84, 3.12, 5.81], "Zr103": [8.92, 5.99, 3.03], "S108": [9.11, 1.78, 2.61]}}, {"charge": "+1", "unpaired_electrons": 1, "carriers": "on or beside the defect", "formation_energy_in_r2scan_ev": 8.13, "correction_included_in_hse06_ev": -0.05, "bonds_of_the_added_S": "O at 1.49, O at 1.54, O at 1.56, O at 1.89 Å", "atoms_with_most_spin": [{"atom": "S108", "spin": 0.38}, {"atom": "O38", "spin": 0.31, "from_the_added_atom_angstrom": 1.9, "bonds": "S at 1.89, Zr at 2.17, Zr at 2.40, Zr at 2.44 Å"}, {"atom": "O21", "spin": 0.16, "from_the_added_atom_angstrom": 1.6, "bonds": "S at 1.56, Zr at 2.25, Zr at 2.40 Å"}], "unpaired_electrons_tried_in_either_method": [1], "starts": {"HSE06": 1, "r²SCAN": 20}, "largest_force_ev_per_angstrom": 0.024, "relaxed_positions_of_atoms_that_moved_over_0.15_angstrom": {"O1": [10.75, 10.17, 6.63], "O3": [2.86, 1.58, 4.3], "O9": [2.0, 9.02, 10.3], "O11": [1.05, 1.37, 2.39], "O12": [7.93, 2.05, 3.04], "O19": [7.43, 0.0, 6.28], "O21": [10.05, 1.86, 4.29], "O25": [11.08, 9.86, 1.3], "O31": [9.79, 10.97, 9.28], "O33": [9.97, 3.12, 2.29], "O38": [9.25, 1.28, 1.07], "O41": [6.83, 10.2, 9.22], "O42": [8.27, 10.27, 3.63], "O49": [1.77, 1.82, 8.44], "O50": [11.05, 10.05, 4.1], "O54": [7.82, 2.54, 5.6], "O58": [7.33, 7.39, 9.3], "O59": [0.85, 1.33, 6.08], "Zr75": [6.66, 1.02, 4.62], "Zr79": [8.38, 3.49, 0.71], "Zr82": [8.03, 0.1, 10.78], "Zr91": [6.03, 0.32, 7.74], "Zr94": [0.96, 0.49, 4.25], "Zr99": [2.87, 0.89, 6.76], "S108": [9.4, 1.81, 2.88]}}, {"charge": "0", "unpaired_electrons": 0, "carriers": "on or beside the defect", "lowest_of_the_charges_tried_at_fermi_levels": "above 2.32 eV and below 4.11 eV", "formation_energy_in_r2scan_ev": 8.62, "bonds_of_the_added_S": "O at 1.52, O at 1.57, O at 1.58 Å", "unpaired_electrons_tried_in_either_method": [0, 2], "starts": {"HSE06": 1, "r²SCAN": 22}, "largest_force_ev_per_angstrom": 0.015, "relaxed_positions_of_atoms_that_moved_over_0.15_angstrom": {"O3": [2.77, 1.58, 4.36], "O9": [1.99, 9.07, 10.35], "O11": [1.04, 1.3, 2.44], "O12": [7.77, 1.94, 2.86], "O19": [7.46, 0.03, 6.24], "O21": [10.32, 1.97, 4.74], "O25": [11.06, 9.87, 1.3], "O31": [9.76, 10.96, 9.25], "O33": [9.89, 2.84, 2.22], "O38": [9.05, 1.06, 1.07], "O42": [8.25, 10.24, 3.61], "O50": [11.04, 10.07, 4.1], "O52": [3.04, 9.95, 2.7], "Zr75": [6.65, 1.07, 4.57], "Zr79": [8.31, 3.48, 0.71], "Zr81": [0.33, 1.96, 0.64], "Zr94": [0.75, 0.68, 4.42], "S108": [9.19, 1.46, 2.58]}}, {"charge": "−1", "unpaired_electrons": 1, "carriers": "on or beside the defect", "lowest_of_the_charges_tried_at_fermi_levels": "above 4.11 eV", "formation_energy_in_r2scan_ev": 11.81, "correction_included_in_hse06_ev": 0.19, "bonds_of_the_added_S": "O at 1.53, O at 1.58 Å", "atoms_with_most_spin": [{"atom": "S108", "spin": 0.57}, {"atom": "O12", "spin": 0.16, "from_the_added_atom_angstrom": 1.5, "bonds": "S at 1.53, Zr at 2.23, Zr at 2.82 Å"}], "unpaired_electrons_tried_in_either_method": [1], "starts": {"HSE06": 1, "r²SCAN": 24}, "largest_force_ev_per_angstrom": 0.03, "relaxed_positions_of_atoms_that_moved_over_0.15_angstrom": {"O1": [10.81, 10.25, 6.65], "O3": [2.78, 1.57, 4.38], "O8": [6.05, 8.79, 4.09], "O11": [1.11, 1.31, 2.41], "O12": [7.77, 1.65, 2.79], "O13": [2.87, 1.52, 0.41], "O19": [7.46, 0.04, 6.31], "O21": [10.34, 1.97, 4.62], "O25": [11.01, 9.87, 1.33], "O31": [9.76, 10.96, 9.22], "O32": [9.63, 5.56, 0.75], "O33": [10.06, 3.29, 1.98], "O38": [9.19, 1.17, 0.95], "O42": [8.2, 10.14, 3.76], "O50": [11.04, 10.07, 4.11], "O52": [3.04, 9.95, 2.7], "Zr75": [6.64, 1.04, 4.62], "Zr79": [8.47, 3.46, 0.75], "Zr81": [0.18, 2.1, 0.75], "Zr94": [0.76, 0.69, 4.38], "S108": [8.99, 0.78, 2.46]}}]}